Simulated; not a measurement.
{"formula": "FeRh6B3", "space_group": "Cm", "property": "Bader charges", "method": {"name": "r²SCAN, with Bader's analysis of the density", "program": "our DFT code", "known_error": "In our tests on over 100 crystals, our DFT code's and VASP's mean charges of an element differed by 0.01 e in the median, and by about 0.3 e at most, in perchlorates, where our DFT code's match a calculation with all the electrons."}, "notes": ["Sites are numbered by element in the order of the structure's list, and are given only where an element's atoms differ by 0.05 e or more.", "A Bader charge is not an oxidation state: in a salt it's usually smaller, and in an alloy it also counts how the atoms share the space.", "Our own script averages the atoms' charges, and gives any maximum of the density on a bond between two like atoms of a non-metal or metalloid to those atoms.", "Electrons between the atoms, as in an electride, count as an atom's unless the density has a maximum there.", "The remaining notes are on the crystal's structure and ground state.", "r²SCAN puts the magnetic metals Cr, Fe and Co too low in energy beside many of their compounds, so one that has been made can seem unstable, most of all where that element is among its competing phases.", "r²SCAN can give a metal moments that are too large, or that the real one lacks, and can choose the wrong order."], "values": {"mean_charges_e": {"Fe": 0.76, "Rh": -0.15, "B": 0.05}, "charges_of_unlike_sites_e": {"Rh1": -0.17, "Rh2": -0.18, "Rh3": -0.07, "Rh4": -0.19, "Rh5": -0.17, "Rh6": -0.18, "Rh7": -0.13, "Rh8": -0.14, "Rh9": -0.16, "B1": 0.12, "B2": -0.09, "B3": 0.02, "B4": 0.12}, "mean_basin_volumes_Å3": {"Fe": 9.6, "Rh": 14.1, "B": 6.7}}, "structure": {"cell": {"a": 12.899, "b": 7.45, "c": 4.749, "beta": 90.16}, "sites": [["Fe", "4b", 0, 0.1782, 0], ["Rh", "2a", 0.061, 0, 0.4881], ["Rh", "2a", 0.1763, 0, 0.9716], ["Rh", "2a", 0.2714, 0, 0.4767], ["Rh", "2a", 0.3973, 0, 0.0049], ["Rh", "2a", 0.6016, 0, 0.8228], ["Rh", "2a", 0.8585, 0, 0.2965], ["Rh", "4b", 0.1656, 0.3124, 0.3073], ["Rh", "4b", 0.2941, 0.312, 0.8212], ["Rh", "4b", 0.4604, 0.1909, 0.494], ["B", "2a", 0.5396, 0, 0.2299], ["B", "2a", 0.9117, 0, 0.7085], ["B", "4b", 0.1369, 0.2221, 0.7115], ["B", "4b", 0.3254, 0.2146, 0.2269]], "relaxed_in": "r²SCAN", "starting_structure": "a calculated one from the Materials Project"}, "ground_state": {"method": "r²SCAN", "program": "our DFT code", "energy_above_hull_meV_per_atom": 40, "magnetic_order": "ferromagnetic"}, "run_times": {"this_property": ["Our DFT code, r²SCAN single point with Bader charges (20 atoms, 384 k-points, spin-polarised): 3.2 min on 16 vCPUs (Intel Xeon)."]}}